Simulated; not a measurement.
{"formula": "Sr(N3)2", "space_group": "Fddd", "property": "lattice thermal conductivity", "of": {"temperature_K": 300}, "method": {"name": "the phonons' Boltzmann equation with three-phonon, four-phonon and isotope scattering, and wave-like tunnelling between branches, on forces from r²SCAN", "program": "The DFT code, and phono3py 4.13, with our own scripts for the force constants, the four-phonon rates and the isotopes' scattering", "known_error": "In our test of r²SCAN near 300 K on 44 crystals that are bonded in three dimensions, it lay typically 13% above single crystals' measured values and 50% above polycrystals', and one in ten was off by a factor of 2. Our first tests had four-phonon rates from the quartic constants alone. With this record's method, on r²SCAN's or r²SCAN+rVV10's forces from the DFT code, 68 crystals' conductivities near 300 K lay a median of 12% above their measured values, and missed them by a factor of 1.3 on average. Most of those have no molecular ion."}, "notes": ["The conductivity is a mean over directions, for the perfect lattice as it is at 0 K, whether or not that survives to this temperature.", "The force constants were fitted to the forces in 100 randomly displaced supercells, with Born charges found by perturbation theory with r²SCAN.", "The strongest bonds set the cubic forces' share, which says little of a loosely held atom.", "The carriers' medians are weighted by the heat that each mode carries, and that of the free path needn't be the product of the other two. These medians follow whichever modes still carry the heat, so more scattering can raise them.", "Branches are counted from the lowest at each wavevector.", "The phonons' mesh has 700 wavevectors, and a listed mode's share of the heat is that of all its equivalent wavevectors together. The modes nearest Γ also stand for the longer waves that the mesh misses, so their shares, and those of the lowest frequencies, depend on the mesh.", "Tunnelling between branches is in the conductivity, and is left out of the shares of the heat and of the medians.", "The grains' walls are taken to scatter every phonon. The values by axis within one grain have the bulk crystal's tunnelling.", "An element's sites are numbered in the order in which the structure lists them.", "Wavevectors q are in the reciprocal axes of the conventional cell.", "The remaining notes are on the crystal's structure and ground state.", "r²SCAN makes azides too stable beside N₂. So an azide can seem stable though the real one would release energy by giving off N₂.", "The gap in r²SCAN is typically 20 to 30% too narrow, by our tests."], "structure": {"origin_choice": 2, "cell": {"a": 6.108, "b": 11.575, "c": 11.811}, "sites": [["Sr", "8a", 0.125, 0.125, 0.125], ["N", "16g", 0.125, 0.125, 0.5002], ["N", "32h", 0.0201, 0.3089, 0.9985]], "relaxed_in": "r²SCAN", "starting_structure": "a measured one from the Crystallography Open Database"}, "values": {"conductivity_W_per_m_K": 2.5, "conductivity_by_axis_W_per_m_K": {"a": 2.7, "b": 3.0, "c": 1.9}, "isotopically_pure_conductivity_W_per_m_K": 2.5, "conductivity_in_100_nm_grains_W_per_m_K": 2.1, "conductivity_by_axis_within_one_100_nm_grain_W_per_m_K": {"a": 2.2, "b": 2.4, "c": 1.5}, "frequency_below_which_heat_is_carried_in_100_nm_grains_cm-1": {"50%": 66, "90%": 157}, "percent_of_heat_by_the_lowest_three_branches_in_100_nm_grains": 58, "lattice_thermal_diffusivity_mm2_per_s": 1.3, "isochoric_heat_capacity_MJ_per_m3_K": 1.89, "heat_carriers": {"median_free_path_nm": 12, "median_speed_km_per_s": 2.3, "median_lifetime_ps": 4.8, "percent_of_heat_capacity_that_carries_half_the_heat": 1.7}, "frequency_below_which_heat_is_carried_cm-1": {"50%": 56, "90%": 143}, "percent_of_heat_by_frequency_cm-1": {"0 to 20": 8, "20 to 40": 25, "40 to 60": 21, "60 to 80": 12, "80 to 100": 9, "100 to 120": 8, "120 to 140": 6, "140 to 160": 3, "160 to 180": 3, "over 180": 5}, "percent_of_heat_by_branch": {"1": 23, "2": 24, "3": 18, "4": 6, "5": 5, "6": 4, "7 to 42": 19}, "modes_that_carry_the_most_heat": [{"branch": 3, "at": "q = (0, 1/5, 0)", "equivalent_wavevectors": 2, "frequency_cm-1": 31, "speed_km_per_s": 5.3, "lifetime_ps": 21, "percent_of_heat": 2.3}, {"branch": 2, "at": "q = (0, 1/5, 0)", "equivalent_wavevectors": 2, "frequency_cm-1": 19, "speed_km_per_s": 3.2, "lifetime_ps": 53, "percent_of_heat": 2.2}, {"branch": 3, "at": "q = (0, 0, 1/5)", "equivalent_wavevectors": 2, "frequency_cm-1": 23, "speed_km_per_s": 4.0, "lifetime_ps": 34, "percent_of_heat": 2.1}, {"branch": 2, "at": "q = (0, 1/5, 1/5)", "equivalent_wavevectors": 4, "frequency_cm-1": 22, "speed_km_per_s": 2.9, "lifetime_ps": 32, "percent_of_heat": 1.9}, {"branch": 1, "at": "q = (0, 0, 1/5)", "equivalent_wavevectors": 2, "frequency_cm-1": 12, "speed_km_per_s": 2.2, "lifetime_ps": 89, "percent_of_heat": 1.7}, {"branch": 3, "at": "q = (0, 1/5, 1/5)", "equivalent_wavevectors": 4, "frequency_cm-1": 39, "speed_km_per_s": 4.9, "lifetime_ps": 9.3, "percent_of_heat": 1.6}, {"branch": 3, "at": "q = (1/7, 0, 0)", "equivalent_wavevectors": 2, "frequency_cm-1": 42, "speed_km_per_s": 4.7, "lifetime_ps": 12, "percent_of_heat": 1.5}, {"branch": 3, "at": "q = (1/7, 1/5, 1/5)", "equivalent_wavevectors": 8, "frequency_cm-1": 56, "speed_km_per_s": 4.2, "lifetime_ps": 6.0, "percent_of_heat": 1.5}], "heat_capacity_weighted_anharmonic_linewidth_percent_of_frequency": 2.7, "cubic_forces_at_classical_thermal_displacements_percent_of_harmonic": 18, "four_phonon_percent_of_heat_carrying_phonons_scattering": 9, "tunnelling_percent_of_conductivity": 12}, "ground_state": {"method": "r²SCAN", "program": "dft", "energy_above_hull_meV_per_atom": 60, "magnetic_order": "none"}, "notes_on_the_results": {"notes": ["The isotopes' scattering is by Tamura's formula, with each atom's density of modes from our own sum over 23,809 wavevectors, in place of phono3py's widths.", "The four-phonon rates are our own sum of the golden rule. Beside the quartic constants, their amplitude has the cubic ones in second order, which cancel much of the quartic term where stiff bonds swing.", "Resonances, which the three-phonon rates already count, are subtracted from the four-phonon ones, and a rate that then falls below zero is set to zero.", "The conductivity would be 11% higher without four-phonon scattering, and 2% higher in the relaxation-time approximation.", "Our own correction for the longest sound waves, which phono3py's mesh samples poorly, gives 10% of the conductivity.", "Tunnelling isn't calculated again for the mean values without four-phonon scattering, with one isotope of each element and in grains, but is held at 0.31 W/(m K).", "By the fitted force constants, the lowest optical mode at Γ is 60 cm⁻¹, with 99% of its kinetic energy on N (78% on N2 and 21% on N1); and the lowest mode of the waves that double the cell, at the zone-boundary point q = (0, 0, 1), is 60 cm⁻¹, moving the atoms mostly along b, with 59% of its kinetic energy on N (41% on N2 and 18% on N1) and 41% on Sr.", "A separate calculation of its harmonic spectrum, by frozen waves, found no imaginary mode at its own wavevectors."]}, "run_times": {"this_property": ["Drawing of randomly displaced supercells: 2 s on 4 vCPUs (Intel Xeon).", "r²SCAN single point, 44 runs: from 12 s (42 atoms, 4 k-points) to 19 s (56 atoms, 4 k-points) on 4 vCPUs (AMD EPYC), summing to 12 min.", "r²SCAN single point, 60 runs: from 6 s (70 atoms, 4 k-points) to 18 s (70 atoms, 12 k-points) on 16 vCPUs (AMD EPYC), summing to 9.2 min.", "r²SCAN DFPT permittivity and Born charges with their ground state (14 atoms, 45 k-points, further k-points of its own for the field's response): 8 s on 16 vCPUs (AMD EPYC).", "phono3py and our own script, phonon Boltzmann transport with three-phonon scattering and randomly sampled four-phonon processes, after a fit of force constants to given forces (14 atoms, 700 three-phonon q-points): 22 min on 16 vCPUs (AMD EPYC).", "Together these used 9.2 vCPU-hours."]}}